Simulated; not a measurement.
{"material": "amorphous Ge₂₉Sb₁₄Se₅₇", "family": "infrared chalcogenide glasses", "design": {"base": "Se", "second": "Ge", "second_percent": 29, "third": "Sb", "third_percent": 14, "fourth": null, "fourth_percent": 0}, "nominal_atomic_percent": {"Ge": 29.0, "Sb": 14.0, "Se": 57.0}, "method": "One cell of this glass, which learned potentials quenched from the melt and DFT then relaxed. One cell's values scatter about the glass's. The melts were cooled under a load, which was chosen to bring six trial glasses near their measured densities. So fast a quench leaves more disorder than a real glass has, and the composition may really crystallise or unmix. VASP then calculated the cells in r²SCAN+rVV10 at one k-point, without spin. A cell counts as relaxed if no force is over 0.15 eV/Å. A learned potential proposes how the ions follow a strain or a field, and directions in which it slides are pinned. That can leave one cell's modulus a fifth too high. The moduli are Voigt's averages, an upper bound. Neighbours are counted within 0.4 Å of the sum of their covalent radii but not across four-membered rings, and their means are over the atoms. The mean bond length averages each kind of bond's median. The formation energy is from the elements' crystals and molecules, whose runs had their own cutoff and k-meshes, with no correction. The electrons' responses are plain r²SCAN's. The spectrum is of independent electrons on a finer mesh, with the empty bands raised by HSE06's shift. Tauc's line is fitted where α is 100,000 to 400,000 per cm. The index is at 1550 nm, from that spectrum alone. The index leaves out the defects' absorption, below the Tauc gap or under 0.25 eV in r²SCAN. A nearly gapless cell's index can be a fifth from the others'.", "check_against_measurements": {"summary": "Against measurements on chalcogenide films and glasses, this method's mean error, and its root-mean-square error in a change, were: density 3% low and 4% (32 cases, and 1 with no value); Young's modulus 14% low and 20% (32 cases); index 7% high and 11% (18 cases); dielectric constant κ 4% high and 24% (8 cases, and 2 with no value); Tauc gap 22% low and 29% (27 cases). Over amorphous materials of all sorts, they were 1% high and 2% for 50 bond lengths, and 1% high and 13% for 53 coordination numbers. Between like materials the Tauc gap did no better than predicting no change. There were too few cases to judge dielectric constant κ. No formation energy or thermal conductivity was compared.", "properties": {"density": {"bar": "met", "least_change_taken_as_resolved": "10%"}, "Young's modulus": {"bar": "missed, with an error in a change of 20%, against a bar of 13% and 44% for predicting no change", "least_change_taken_as_resolved": "22%"}, "refractive index": {"bar": "missed, with an error in a change of 11%, against a bar of 3.5% and 22% for predicting no change", "least_change_taken_as_resolved": "13%"}, "mean bond length": {"bar": "missed, with an error in a change of 2.7% among films, against a bar of 2% and 22% for predicting no change", "least_change_taken_as_resolved": "4%"}, "mean coordination number": {"bar": "missed, with an error in a change of 13% (15% among films), against a bar of 10% and 69% for predicting no change", "least_change_taken_as_resolved": "17%"}}, "failed": {"Tauc gap, between like materials": "an error in a change of 29%, against a bar of 9% and 24% for predicting no change"}}, "atoms_in_the_cell": {"Ge": 29, "Sb": 14, "Se": 57}, "density_g_per_cm3": 4.851, "youngs_modulus_gpa": 22.249, "mean_coordination": 2.76, "mean_bond_length_angstrom": 2.497, "formation_energy_ev_per_atom": -0.171, "static_dielectric_constant": 17.348, "refractive_index": 3.177, "tauc_gap_ev": 1.112, "bulk_modulus_gpa": 19.386, "shear_modulus_gpa": 8.5, "electronic_dielectric_constant": 9.376, "hse06_gap_between_levels_at_gamma_ev": 1.392, "failures": [], "structure_from_the_learned_potential": {"cubic_cell_side_angstrom": 14.123, "positions_angstrom": {"Ge": [[7.902, 12.01, 4.56], [6.374, 6.402, 0.94], [7.22, 9.065, 3.26], [4.583, 7.267, 7.953], [1.769, 10.613, 4.515], [2.134, 11.829, 8.465], [0.28, 4.415, 0.544], [2.691, 1.577, 9.209], [3.182, 10.263, 0.241], [11.494, 13.032, 2.673], [5.676, 1.46, 4.151], [1.844, 13.54, 6.524], [13.544, 0.119, 10.376], [6.361, 3.489, 5.568], [5.963, 11.915, 13.512], [9.427, 8.769, 5.982], [12.784, 11.332, 10.625], [1.763, 6.877, 9.622], [4.029, 3.915, 2.257], [8.171, 6.62, 8.907], [13.991, 11.312, 1.035], [0.141, 3.526, 10.839], [9.016, 3.412, 7.421], [11.525, 1.585, 9.893], [8.024, 5.954, 12.619], [9.312, 1.162, 2.408], [10.976, 10.592, 2.907], [9.666, 13.679, 8.074], [5.429, 12.95, 9.801]], "Sb": [[12.516, 7.626, 11.013], [3.087, 1.99, 12.993], [6.508, 2.867, 8.248], [11.744, 3.981, 3.761], [3.279, 4.734, 4.743], [6.612, 9.515, 11.034], [1.07, 10.281, 11.112], [10.734, 3.185, 13.565], [5.553, 13.386, 5.764], [0.869, 2.456, 4.551], [12.098, 6.469, 2.221], [1.341, 6.863, 5.15], [9.039, 12.611, 11.918], [12.738, 8.908, 4.354]], "Se": [[11.824, 5.558, 13.816], [3.096, 8.892, 5.416], [6.985, 13.937, 12.922], [13.819, 13.316, 2.253], [4.554, 11.208, 11.704], [1.416, 11.905, 13.394], [4.56, 11.467, 8.031], [11.553, 7.792, 6.37], [11.045, 9.743, 10.573], [0.031, 8.563, 12.785], [13.421, 2.606, 2.279], [4.653, 11.977, 1.308], [5.344, 8.179, 2.097], [7.224, 0.316, 7.499], [3.771, 1.565, 2.657], [7.63, 10.158, 13.347], [0.619, 2.653, 8.699], [7.692, 8.536, 7.623], [5.688, 6.34, 12.772], [8.542, 10.89, 2.249], [11.92, 10.195, 0.668], [2.504, 5.704, 7.694], [10.05, 5.383, 8.27], [5.576, 5.751, 5.255], [7.011, 0.757, 2.259], [2.508, 13.6, 10.257], [9.808, 11.112, 5.862], [10.628, 0.471, 4.275], [3.489, 1.271, 6.927], [8.948, 7.483, 11.038], [8.534, 3.703, 12.187], [9.235, 0.746, 10.37], [3.637, 8.092, 10.208], [6.225, 10.241, 4.991], [7.801, 11.552, 9.781], [9.625, 3.474, 1.822], [10.306, 13.897, 0.754], [10.902, 1.853, 7.507], [2.806, 12.77, 4.41], [8.817, 7.512, 4.024], [3.962, 2.942, 10.703], [1.412, 9.826, 2.226], [6.112, 5.543, 9.255], [2.993, 4.348, 0.121], [12.716, 12.616, 8.623], [12.314, 13.018, 12.209], [13.729, 4.414, 5.658], [8.705, 3.628, 5.079], [13.901, 0.512, 5.911], [0.5, 1.957, 12.628], [11.907, 3.867, 10.701], [13.814, 10.917, 5.605], [14.113, 8.361, 9.014], [0.552, 6.354, 2.116], [6.363, 4.218, 1.838], [1.036, 5.582, 11.55], [8.7, 6.813, 0.612]]}}, "structure_relaxed_by_dft": {"cubic_cell_side_angstrom": 14.17, "positions_angstrom": {"Ge": [[8.109, 12.097, 4.79], [6.365, 6.581, 1.082], [7.31, 9.245, 3.422], [4.774, 7.157, 8.236], [1.613, 10.671, 4.21], [2.238, 12.114, 8.56], [0.07, 4.381, 0.498], [3.408, 2.077, 9.232], [3.189, 10.328, 0.058], [11.427, 13.014, 2.517], [5.72, 1.541, 4.153], [1.701, 13.545, 6.353], [13.767, 14.156, 10.201], [6.263, 3.479, 5.725], [5.955, 12.032, 13.522], [9.661, 8.67, 6.047], [12.764, 11.289, 10.369], [1.967, 6.66, 9.853], [3.844, 4.119, 2.457], [8.372, 6.562, 9.072], [13.957, 11.407, 0.827], [0.286, 3.394, 10.921], [9.002, 3.262, 7.589], [11.77, 1.517, 9.851], [7.973, 5.961, 12.745], [9.317, 1.244, 2.354], [10.974, 10.522, 2.824], [10.014, 13.566, 8.044], [5.457, 13.075, 9.779]], "Sb": [[12.629, 7.527, 10.885], [3.015, 1.832, 13.339], [6.403, 2.679, 8.369], [11.628, 4.356, 3.756], [3.006, 4.913, 4.957], [6.713, 9.613, 11.064], [1.08, 10.254, 10.839], [10.698, 3.312, 13.609], [5.248, 13.61, 5.745], [0.681, 2.539, 4.488], [12.057, 6.758, 1.99], [1.415, 7.21, 5.937], [9.098, 12.653, 11.989], [13.186, 8.281, 4.559]], "Se": [[11.631, 5.749, 13.666], [3.024, 9.186, 5.375], [6.995, 14.032, 12.867], [13.776, 13.382, 2.081], [4.622, 11.265, 11.675], [1.373, 11.903, 13.239], [4.55, 11.453, 8.089], [11.682, 7.514, 6.551], [11.129, 9.602, 10.283], [14.165, 8.645, 12.623], [13.13, 2.729, 2.359], [4.543, 12.137, 1.203], [5.405, 8.373, 2.279], [7.014, 0.215, 7.525], [3.754, 1.747, 2.768], [7.62, 10.256, 13.438], [0.94, 2.669, 8.805], [7.892, 8.416, 7.665], [5.665, 6.518, 12.962], [8.47, 11.108, 2.365], [11.865, 10.416, 0.413], [3.034, 5.309, 8.247], [10.161, 5.202, 8.443], [5.408, 5.746, 5.498], [7.014, 0.823, 2.239], [2.917, 13.954, 10.136], [10.087, 10.985, 5.915], [10.626, 0.462, 4.177], [3.345, 1.144, 6.491], [9.046, 7.474, 11.232], [8.448, 3.694, 12.277], [9.49, 0.632, 10.297], [3.673, 8.075, 10.478], [6.359, 10.333, 5.235], [8.032, 11.509, 9.817], [9.53, 3.596, 1.842], [10.303, 14.1, 0.634], [11.03, 1.806, 7.504], [2.559, 12.813, 4.162], [8.901, 7.587, 4.045], [4.119, 3.063, 11.454], [1.311, 9.801, 1.969], [6.31, 5.5, 9.463], [2.698, 4.263, 0.35], [12.528, 12.661, 8.373], [12.39, 12.962, 12.005], [13.644, 4.532, 5.629], [8.615, 3.662, 5.246], [13.82, 0.554, 5.877], [0.474, 1.735, 12.635], [12.075, 3.728, 10.766], [13.62, 10.781, 5.177], [0.235, 8.158, 8.95], [0.424, 6.352, 1.858], [6.176, 4.393, 1.961], [0.968, 5.518, 11.723], [8.71, 6.789, 0.688]]}}, "run_times": ["melt and quench on a learned NEP in LAMMPS, and an anneal on PET-MAD-S 1.6, 6 runs (100 atoms): 910 to 1,099 s each on 4 vCPUs (AMD EPYC).", "r²SCAN+rVV10 relaxation in VASP, 6 runs (100 atoms): 702 to 1,440 s each on 16 vCPUs (AMD EPYC).", "r²SCAN response to a field in VASP, 4 runs (100 atoms): 1,385 to 6,054 s each on 16 vCPUs (AMD EPYC, Intel Xeon).", "r²SCAN+rVV10 force constants in VASP, 4 runs (100 atoms): 364 to 931 s each on 16 vCPUs (AMD EPYC, Intel Xeon).", "r²SCAN+rVV10 elastic constants in VASP, 6 runs (100 atoms): 681 to 1,275 s each on 16 vCPUs (AMD EPYC, Intel Xeon).", "HSE06 levels in VASP, 4 runs (100 atoms): 152 to 231 s each on 16 vCPUs (AMD EPYC, Intel Xeon).", "r²SCAN optical spectrum in VASP, 4 runs (100 atoms): 486 to 941 s each on 16 vCPUs (AMD EPYC, Intel Xeon)."]}